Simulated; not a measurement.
{"formula": "CaGa2S4", "space_group": "Fddd", "property": "point defect", "of": {"defect": "F on S's site", "site": ["S", "32h", 0.0008, 0.3439, 0.4986]}, "method": {"name": "r²SCAN supercell at one k-point, searched from several starting structures in PBEsol, corrected for its size, and set against HSE06's band edges", "program": "VASP 6.6.1, with our DFT code for the band edges and the permittivity, and pydefect 0.10.1 for the correction"}, "notes": ["The remaining notes are on the crystal's structure and ground state.", "The gap in r²SCAN is typically 20 to 30% too narrow, by our tests."], "caution": "Some of these results are doubtful; see the notes after them.", "values": {"host_band_gap_eV": 3.95, "stable_charges": [1, -1], "transition_levels": [{"charges": "+1/-1", "above_valence_band_eV": 2.42, "below_conduction_band_eV": 1.53}], "formation_energy_with_fermi_level_at_valence_band_top_eV": {"+1": -0.34, "0": 2.28, "-1": 4.5}, "formation_energy_with_fermi_level_in_mid_gap_eV": 1.63, "growth_for_these_energies": {"favours_the_defect": "most", "chemical_potentials_from_elements_at_0_K_eV": {"F": -4.26, "S": -0.95}, "in_equilibrium_with": ["solid CaF₂ from the Materials Project", "solid GaS from the Materials Project"]}, "capture_of_a_carrier": {"charge_before": -1, "captures": "hole", "zero_phonon_line_eV": 2.23, "relaxation_energy_eV": 1.67, "mean_phonon_energy_meV": null, "huang_rhys_factor": null, "classical_barrier_to_nonradiative_capture_eV": null, "emission_peak_if_radiative_eV": null, "emission_width_at_300_K_eV": null}}, "structure": {"origin_choice": 2, "cell": {"a": 12.15, "b": 20.129, "c": 20.23}, "sites": [["Ca", "8a", 0.125, 0.125, 0.125], ["Ca", "8b", 0.125, 0.125, 0.625], ["Ca", "16g", 0.125, 0.125, 0.3728], ["Ga", "32h", 0.0861, 0.3043, 0.2498], ["Ga", "32h", 0.1243, 0.2617, 0.7507], ["S", "32h", 0.0008, 0.3439, 0.4986], ["S", "32h", 0.0015, 0.2502, 0.6653], ["S", "32h", 0.0014, 0.0002, 0.9147], ["S", "32h", 0.0158, 0.0814, 0.7512]], "relaxed_in": "r²SCAN", "starting_structure": "a calculated one from the Materials Project"}, "ground_state": {"method": "r²SCAN", "program": "our DFT code", "energy_above_hull_meV_per_atom": 0, "magnetic_order": "none"}, "notes_on_the_results": {"notes": ["Charges from +1 to −1 were calculated, in a supercell of 56 atoms whose images lie 11.8 Å apart. There, at one mean-value k-point, away from Γ, VASP relaxed 13 defect structures with PBEsol, and then, with r²SCAN, the best at each charge that the defect held. A relaxation stops, often at its first step in the second functional, once it is predicted to gain under 4 meV more in the first or 8 meV in the second, and that gain is counted. One that runs out of steps may have up to 50 meV left. The size correction (after Kumagai and Oba) uses a static permittivity of 8.9 to 11.3 by axis. Of three sites it is on the one that is lowest at a charge of +1, by 0.04 and 0.16 eV in PBEsol. Its other charges were started only there, and on another site its levels may differ. Of the four sites that S has, only three were calculated.", "Aligned by the mean electrostatic potential, HSE06's valence-band top lies 0.39 eV below r²SCAN's, and its conduction-band bottom 0.34 eV above r²SCAN's, whose gap is 3.22 eV with the supercell's settings. Unless it is said below, a deep level stays put while those edges move, so its depth changes by that edge's shift.", "The level (+1/−1) takes more than one electron at once (negative U), and there the charge 0 lies 0.20 eV higher.", "At a charge of +1, it has 2 Ga at 1.94 to 2.06 Å, where S had 2 Ga at 2.25 to 2.30 Å and 2 Ca at 3.00 Å (of which 2 Ca are now 3.53 to 3.55 Å away), and lies 0.6 Å off the site. At a charge of −1, it has 2 Ca at 2.37 to 2.43 Å, 3 Ga at 2.64 to 2.87 Å and 1 S at 2.68 Å, where S had 2 Ga at 2.25 to 2.30 Å and 2 Ca at 3.00 Å, and lies 1.0 Å off the site.", "At a charge of −1 the defect can capture a hole from the valence-band top, which frees 2.23 eV. The atoms then rearrange, by 12.2 amu^½ Å in mass-weighted distance, and give 1.67 eV to phonons, so the emission peaks at 0.56 eV. Of that relaxation, 0.16 eV is the correction for the cell's size, mostly for the ions' polarisation beyond it. The motion and its forces are only those within the cell. An atom moves by 1.5 Å or more, so that distance is too long if a like site lies nearer. By the forces that set off that motion, the phonons' mean energy is 18 meV, and so the Huang–Rhys factor is 94. That makes the band 0.41 eV wide at half its height in the cold, and 0.71 eV at 300 K. The two states' parabolas cross 0.05 eV up, which is the classical barrier to capture without light. Any error in HSE06's gap passes into these energies. This capture is at the level (0/−1), 2.23 eV above the valence-band top and 1.72 eV below the conduction-band bottom. That isn't among the levels above, since the state at a charge of 0 misses being stable by 0.20 eV where it comes nearest. In that state, with one unpaired electron and 51% of the atoms' spin on one Ga, it has 1 Ga at 1.93 Å and 1 Ca at 2.30 Å, where S had 2 Ga at 2.25 to 2.30 Å and 2 Ca at 3.00 Å (of which 1 Ca is now 3.85 Å away and 1 Ga is now 2.60 Å away), and lies 1.0 Å off the site. One pair of parabolas doesn't describe so long a move, so the phonons' energy, the Huang–Rhys factor and the barrier can't be trusted. By these energies so much of what the capture frees goes to phonons that it would hardly give light, so its peak and width are only for information. In our tests in GaN, this method's emission peaks were 0.15 to 0.9 eV too low.", "F₂ is taken as no richer than at 1000 K and 1 bar, and all else is at 0 K. With the Fermi level less than 0.34 eV above the valence-band top its energy is below zero, so it would form until it had pushed the Fermi level back.", "Only the nearest neighbours are listed, so longer bonds may be left out. HSE06 often makes so wide a gap too narrow, by a few tenths of an eV or, in the widest, by over 2 eV, so levels may lie further from one edge or both than is given, and one just inside the true gap may be missed. The edges' error also passes into the formation energies of charged states, and of those with a shallow or localised carrier."], "on_the_method": {"known_error": "Twenty donors' levels were 0.15 eV from measured ones on average, but the seven deeper than 0.1 eV were 0.4 off and the worst 1.4; formation energies were 0.5 eV off for Schottky and Frenkel pairs, nearly all in halides, and a like calculation of neutral oxygen vacancies was 0.8 eV off."}}, "run_times": {"this_property": ["Our DFT code, r²SCAN single point (56 atoms, 2×2×2 k-mesh): 32 s on 4 vCPUs (AMD EPYC).", "Our DFT code, HSE06 single point with band energies (56 atoms, 4 k-points, bands at 4 k-points): 9.2 min on 32 vCPUs (AMD EPYC).", "Our DFT code, r²SCAN single point with band energies (56 atoms, 3×3×3 k-mesh, bands at 4 k-points): 23 s on 16 vCPUs (AMD EPYC).", "Our DFT code, r²SCAN DFPT Γ-point phonons, permittivity and Born charges with their ground state (56 atoms, 2×2×2 k-mesh, further k-points of its own for the field's response): 4.0 min on 16 vCPUs (AMD EPYC).", "pydefect, finite-size charge corrections, 13 runs: 2 to 3 s each on 4 vCPUs (AMD EPYC), summing to 34 s.", "Its runs, timed or not, include those on the perfect crystal, and any on an element, but not those behind its hull of competing phases."]}}